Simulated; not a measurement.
{"formula": "LiTlIrF6", "space_group": "C2/c", "property": "magnetic ordering temperature, exchange couplings and magnons", "method": {"name": "r²SCAN fit to collinear orders' energies, with a classical Monte Carlo", "program": "The DFT code and UppASD 6.0.2", "known_error": "On insulators in our tests, it came within a quarter of the measured ordering temperature for 8 of 17, and was mostly too high."}, "notes": ["These values belong to the calculated collinear order, which may well not be the real one, and another order would have others.", "The couplings are from the energies of collinear orders, with the relaxed crystal held. 23 runs were made, in cells of up to 72 atoms. The k-meshes have 18 to 36 points.", "The model leaves out anisotropy, which can hold a collinear order against a small gain.", "The Curie–Weiss temperature is much rougher than an ordering temperature, and can have the wrong sign where couplings compete.", "A coupling's neighbours are the number of such pairs that an atom of its first site has, on average.", "With the same couplings, quantum spins S would have mean-field and Curie–Weiss temperatures (S + 1)/S times as large as these classical ones.", "The values leave out spin–orbit coupling.", "The remaining notes are on the crystal's structure and ground state.", "With spin–orbit coupling a gap in r²SCAN is usually too narrow, so it needn't be nearer the real one than the gap without.", "The magnetic orders were compared without spin–orbit coupling, which is strong on Ir, and can change which is lowest.", "r²SCAN can choose the wrong magnetic order, or give one to a crystal that really has none."], "caution": "Some of these results are doubtful; see the notes after them.", "values": {"neel_temperature_K": null, "mean_field_temperature_K": null, "curie_weiss_temperature_K": -1.3, "model_keeps_the_order": false, "magnon_bandwidth_meV": null, "mean_spins_with_what_they_induce_μB": {"Ir": 1.0}, "chief_couplings": [{"pair": "Ir–Ir", "distance_Å": 5.22, "neighbours": 4, "spins": "half opposed", "J_meV": 0.13}, {"pair": "Ir–Ir", "distance_Å": 5.34, "neighbours": 2, "spins": "opposed", "J_meV": 0.04}, {"pair": "Ir–Ir", "distance_Å": 6.77, "neighbours": 2, "spins": "half opposed", "J_meV": 0.09}, {"pair": "Ir–Ir", "distance_Å": 6.84, "neighbours": 2, "spins": "opposed", "J_meV": -0.2}, {"pair": "Ir–Ir", "distance_Å": 6.92, "neighbours": 2, "spins": "parallel", "J_meV": 0.02}, {"pair": "Ir–Ir", "distance_Å": 8.56, "neighbours": 1, "spins": "parallel", "J_meV": -0.39}, {"pair": "Ir–Ir", "distance_Å": 8.56, "neighbours": 1, "spins": "opposed", "J_meV": -0.38}, {"pair": "Ir–Ir", "distance_Å": 8.65, "neighbours": 1, "spins": "parallel", "J_meV": 0.02}]}, "structure": {"cell": {"a": 5.338, "b": 8.963, "c": 12.263, "beta": 90.86}, "sites": [["Li", "4e", 0, 0.3179, 0.25], ["Tl", "4a", 0, 0, 0], ["Ir", "4e", 0, 0.6599, 0.25], ["F", "8f", 0.1397, 0.4985, 0.3365], ["F", "8f", 0.1723, 0.195, 0.8395], ["F", "8f", 0.1915, 0.1702, 0.3378]], "relaxed_in": "r²SCAN", "starting_structure": "a calculated one from the Alexandria database"}, "ground_state": {"method": "r²SCAN", "program": "dft", "energy_above_hull_meV_per_atom": 32, "magnetic_order": "antiferromagnetic", "kind_of_order_is_decided_in_this_method": false}, "notes_on_the_results": {"notes": ["Some of its fitted couplings may be false, so none of these values can be relied on.", "They are fitted to E = −Σ J e·e over pairs of unit vectors, so a positive J favours parallel spins. There are 14 couplings, out to 9.2 Å, which take in those of longer bonds. Of the couplings, 2 are too small to tell from none, and taken as none. The fit has no separate term for 4 bonds within that reach, the shortest at 8.65 Å, so their couplings are either missing or taken in by others. The fit misses the energies by 0.00 meV per spin, where those energies span 1.3 meV per spin. One of the orders lies 0.59 meV per spin below the calculated order.", "All of one atom's couplings add up to: Ir +0.37 meV. In such a sum each counts as positive where it favours this order. In the model, parallel spins lie 0.35 meV per spin above this order, with the structure held.", "Cooled in UppASD, the model ends in another collinear order, 0.59 meV per spin below this order. That gain is 76.0% of the cooled state's energy. In that state the Ir–Ir pairs at 5.22 Å that are opposed in this order have a mean cosine of +1.00, and the Ir–Ir pairs at 8.56 Å that are parallel in this order have a mean cosine of −1.00.", "In a classical Monte Carlo (UppASD) the cooled state orders at 3.9 K, against 6.0 K in mean field. Since that state isn't the collinear order that was calculated, neither of its temperatures is given as a value. In one direction the order has next to no stiffness, so the Monte Carlo's figure depends much on the shape of the sample that was simulated, and isn't given as a value.", "The fit has strong couplings of opposite signs at about 6.8 Å. They may stand in for a longer bond that it lacks, in which case its ordering temperature and magnons may be far off.", "The remaining notes are on the crystal's structure and ground state.", "The crystal's relaxation began in space group P-31c with 18 atoms in the primitive cell, and didn't keep that symmetry.", "The magnetic order is undecided, since the lowest states are too close to rank with confidence.", "The ground state's band edges weren't searched for again with spin–orbit coupling, so its gap with that may be too wide.", "Without a U, the gap in r²SCAN of a compound with moments on an open d shell can be several times too narrow."]}, "run_times": {"this_property": ["r²SCAN single point, 23 runs (spin-polarised): from 12 s (36 atoms, 36 k-points) to 91 s (72 atoms, 20 k-points) on 16 vCPUs, summing to 17 min.", "UppASD, classical Heisenberg Monte Carlo temperature scan with the model's ground state (4 spins and 30 couplings per cell, supercells of some thousands of spins): 22 s on 16 vCPUs (Intel Xeon).", "Together these used 4.6 vCPU-hours."]}}